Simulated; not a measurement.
{"material": "amorphous In₅₆Al₂₃Sn₁₄Zn₇ oxide", "family": "amorphous oxide semiconductors", "design": {"base": "In", "second": "Zn", "second_percent": 7, "third": "Sn", "third_percent": 14, "fourth": "Al", "fourth_percent": 23}, "nominal_atomic_percent": {"Al": 9.07, "In": 22.09, "O": 60.55, "Sn": 5.52, "Zn": 2.76}, "method": "One cell of this glass, which learned potentials quenched from the melt and DFT then relaxed. One cell's values scatter about the glass's. Springs kept the hot anions from pairing. So fast a quench leaves more disorder than a real glass has, and the composition may really crystallise or unmix. VASP then calculated the cells in r²SCAN+rVV10 at one k-point, without spin. A cell counts as relaxed if no force is over 0.15 eV/Å. A learned potential proposes how the ions follow a strain or a field, and directions in which it slides are pinned. That can leave one cell's modulus a fifth too high. The moduli are Voigt's averages, an upper bound. Neighbours are counted within 1.32 times the cation's usual distance to its three nearest anions, and their means are over the cations. The mean bond length averages each kind of bond's median. The formation energy is from the elements' crystals and molecules, whose runs had their own cutoff and k-meshes, with no correction. The electrons' responses are plain r²SCAN's. ε∞ is from our DFT code, by perturbation theory on a 3×3×3 mesh, with the cells as VASP had relaxed them. The ions' part of κ is VASP's, with Born charges from a finite field at one k-point. The spectrum is VASP's, of independent electrons on a 3×3×3 mesh, with the empty bands raised by HSE06's shift. Tauc's line is fitted where α is 30,000 to 200,000 per cm, and no gap is given where it ends well below the cells' lowest transitions. The index is at 633 nm, from our DFT code's ε∞, with that spectrum's dispersion.", "check_against_measurements": {"summary": "Against measurements on dense films and bulk glasses of oxides and oxynitrides, this method's mean error, and its root-mean-square error in a change, were: density 1% low and 5% (45 cases); Young's modulus 18% low and 21% (29 cases); index 1% high and 3% (34 cases); dielectric constant κ 3% low and 37% (76 cases); Tauc gap 13% low and 23% (31 cases, and 1 with no value). Over amorphous materials of all sorts, they were 1% high and 2% for 50 bond lengths, and 1% high and 13% for 53 coordination numbers. No formation energy or thermal conductivity was compared. Those cases had ε∞ from VASP's finite field at one k-point, so the index and κ with our DFT code's ε∞ haven't been compared with measurements.", "properties": {"density": {"bar": "met", "least_change_taken_as_resolved": "12%"}, "Young's modulus": {"bar": "missed, with an error in a change of 21% (23% among films), against a bar of 11% and 64% for predicting no change", "least_change_taken_as_resolved": "26%"}, "refractive index": {"bar": "missed, with an error in a change of 4.1% among films, against a bar of 3.5% and 19% for predicting no change", "least_change_taken_as_resolved": "7%"}, "dielectric constant κ": {"bar": "missed, with an error in a change of 37% (45% among films), against a bar of 15% and 90% for predicting no change", "least_change_taken_as_resolved": "57%"}, "mean bond length": {"bar": "missed, with an error in a change of 2.7% among films, against a bar of 2% and 22% for predicting no change", "least_change_taken_as_resolved": "4%"}, "mean coordination number": {"bar": "missed, with an error in a change of 13% (15% among films), against a bar of 10% and 69% for predicting no change", "least_change_taken_as_resolved": "17%"}}}, "atoms_in_the_cell": {"Al": 9, "In": 23, "O": 62, "Sn": 6, "Zn": 2}, "density_g_per_cm3": 6.281, "youngs_modulus_gpa": 129.928, "mean_coordination": 5.625, "mean_bond_length_angstrom": 2.087, "formation_energy_ev_per_atom": -2.077, "static_dielectric_constant": 15.603, "refractive_index": 2.092, "bulk_modulus_gpa": 123.68, "shear_modulus_gpa": 49.033, "electronic_dielectric_constant": 4.17, "hse06_gap_between_levels_at_gamma_ev": 2.222, "failures": [], "structure_from_the_learned_potential": {"cubic_cell_side_angstrom": 10.832, "positions_angstrom": {"Al": [[4.07, 3.603, 8.847], [0.43, 9.597, 0.249], [4.783, 6.72, 9.141], [9.506, 5.754, 6.618], [8.846, 2.682, 0.348], [0.76, 8.393, 6.755], [3.334, 0.368, 1.819], [2.048, 2.754, 6.948], [3.618, 5.505, 6.486]], "In": [[6.458, 3.897, 5.723], [6.651, 7.298, 6.165], [8.819, 0.715, 3.124], [5.685, 9.737, 8.294], [10.587, 6.462, 1.401], [9.735, 2.68, 6.052], [9.156, 8.501, 3.242], [1.157, 0.279, 4.537], [8.602, 10.019, 6.173], [2.721, 9.888, 9.238], [7.129, 6.005, 0.865], [5.299, 1.848, 0.187], [6.633, 9.394, 0.517], [0.294, 2.932, 2.496], [4.892, 6.298, 3.453], [3.264, 2.922, 3.678], [6.341, 2.583, 3.067], [7.713, 4.782, 8.873], [1.884, 2.166, 10.553], [10.244, 0.585, 8.67], [3.092, 5.037, 1.061], [5.892, 9.838, 3.756], [3.542, 8.791, 6.047]], "O": [[3.828, 10.4, 7.617], [1.154, 5.219, 0.507], [7.833, 7.847, 10.67], [7.656, 9.744, 2.288], [9.839, 4.479, 2.212], [5.808, 2.925, 9.206], [5.182, 5.488, 5.604], [5.073, 2.7, 4.824], [4.566, 1.609, 2.312], [8.065, 3.19, 4.489], [2.396, 1.809, 5.284], [8.334, 6.593, 7.768], [4.891, 8.596, 9.981], [4.142, 5.261, 8.153], [3.47, 0.632, 10.818], [4.249, 4.493, 2.629], [1.655, 4.325, 3.439], [5.226, 7.975, 4.635], [9.902, 4.512, 7.904], [7.142, 2.289, 1.154], [6.199, 5.855, 9.756], [2.991, 7.154, 2.449], [8.685, 1.791, 9.602], [9.899, 10.132, 4.333], [6.223, 0.57, 7.003], [0.081, 6.808, 6.358], [10.698, 8.674, 1.655], [4.662, 9.814, 1.772], [7.027, 0.77, 4.079], [2.821, 6.743, 5.486], [4.278, 10.441, 4.935], [10.511, 1.821, 4.227], [10.711, 3.028, 10.594], [0.519, 1.846, 7.215], [7.606, 3.388, 7.315], [0.303, 6.955, 3.535], [1.49, 9.18, 5.304], [2.065, 2.037, 1.883], [2.118, 8.39, 7.834], [2.089, 8.915, 0.146], [8.4, 4.44, 10.769], [6.769, 4.863, 2.828], [8.848, 1.01, 7.083], [7.985, 5.774, 5.466], [3.635, 6.487, 10.516], [5.657, 7.302, 1.659], [7.741, 8.642, 4.938], [10.189, 4.65, 5.228], [8.636, 6.702, 2.397], [2.227, 4.401, 6.192], [10.285, 6.619, 9.932], [9.847, 9.656, 10.004], [10.217, 9.273, 7.431], [6.353, 0.194, 9.932], [3.695, 2.459, 7.548], [5.088, 7.685, 7.535], [7.624, 9.111, 7.888], [9.702, 1.614, 1.556], [1.864, 3.63, 8.811], [3.723, 3.402, 10.622], [1.017, 0.269, 9.993], [2.05, 10.337, 2.745]], "Sn": [[0.259, 4.71, 9.541], [7.148, 1.62, 8.366], [9.01, 8.087, 9.06], [1.157, 5.666, 4.87], [8.616, 5.004, 3.663], [3.853, 8.096, 0.905]], "Zn": [[1.594, 8.45, 3.145], [4.424, 1.112, 6.192]]}}, "structure_relaxed_by_dft": {"cubic_cell_side_angstrom": 10.765, "positions_angstrom": {"Al": [[4.028, 3.604, 8.806], [0.406, 9.568, 0.272], [4.717, 6.697, 9.096], [9.453, 5.704, 6.574], [8.821, 2.677, 0.351], [0.753, 8.336, 6.745], [3.301, 0.372, 1.805], [2.053, 2.735, 6.91], [3.596, 5.486, 6.445]], "In": [[6.429, 3.873, 5.687], [6.629, 7.26, 6.159], [8.768, 0.72, 3.096], [5.631, 9.678, 8.236], [10.497, 6.423, 1.357], [9.69, 2.671, 6.031], [9.105, 8.436, 3.235], [1.152, 0.274, 4.528], [8.532, 9.982, 6.105], [2.699, 9.811, 9.188], [7.073, 5.969, 0.866], [5.277, 1.844, 0.188], [6.592, 9.336, 0.511], [0.308, 2.903, 2.48], [4.866, 6.258, 3.459], [3.248, 2.901, 3.667], [6.304, 2.564, 3.06], [7.626, 4.741, 8.825], [1.884, 2.154, 10.475], [10.184, 0.594, 8.632], [3.05, 5.003, 1.104], [5.843, 9.785, 3.71], [3.528, 8.744, 5.986]], "O": [[3.774, 10.338, 7.546], [1.134, 5.18, 0.497], [7.771, 7.789, 10.579], [7.612, 9.69, 2.272], [9.758, 4.412, 2.162], [5.789, 2.947, 9.148], [5.161, 5.462, 5.586], [5.036, 2.679, 4.809], [4.567, 1.578, 2.295], [8.031, 3.148, 4.455], [2.375, 1.812, 5.259], [8.285, 6.523, 7.734], [4.829, 8.543, 9.912], [4.085, 5.25, 8.112], [3.463, 0.621, 10.729], [4.253, 4.446, 2.627], [1.666, 4.327, 3.367], [5.208, 7.942, 4.621], [9.881, 4.442, 7.812], [7.13, 2.284, 1.156], [6.121, 5.811, 9.714], [2.953, 7.08, 2.461], [8.63, 1.796, 9.543], [9.855, 10.079, 4.311], [6.183, 0.553, 6.944], [0.086, 6.761, 6.324], [10.615, 8.621, 1.653], [4.618, 9.754, 1.761], [6.998, 0.751, 4.101], [2.82, 6.71, 5.415], [4.208, 10.393, 4.849], [10.459, 1.825, 4.212], [10.657, 3.003, 10.497], [0.541, 1.804, 7.184], [7.585, 3.363, 7.26], [0.253, 6.908, 3.514], [1.479, 9.12, 5.299], [2.085, 2.014, 1.875], [2.103, 8.283, 7.832], [2.054, 8.861, 0.173], [8.375, 4.433, 10.695], [6.718, 4.833, 2.831], [8.797, 1.007, 7.042], [7.945, 5.728, 5.436], [3.573, 6.442, 10.469], [5.613, 7.27, 1.668], [7.723, 8.552, 4.902], [10.14, 4.619, 5.165], [8.566, 6.652, 2.361], [2.218, 4.375, 6.136], [10.255, 6.606, 9.831], [9.747, 9.629, 9.969], [10.138, 9.215, 7.407], [6.318, 0.198, 9.862], [3.7, 2.445, 7.512], [5.029, 7.637, 7.485], [7.548, 9.016, 7.792], [9.688, 1.562, 1.517], [1.883, 3.623, 8.742], [3.708, 3.391, 10.577], [1.01, 0.266, 9.954], [2.009, 10.278, 2.721]], "Sn": [[0.27, 4.692, 9.455], [7.099, 1.611, 8.307], [8.963, 8.051, 8.986], [1.155, 5.64, 4.819], [8.577, 4.967, 3.634], [3.804, 8.044, 0.917]], "Zn": [[1.559, 8.398, 3.125], [4.394, 1.107, 6.126]]}}, "run_times": ["r²SCAN response to a field in our DFT code, 4 runs (96 to 104 atoms): 25 to 30 s each on one H100."]}